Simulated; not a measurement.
{"formula": "V3Ga", "space_group": "Cmcm", "property": "plasma frequency and Fermi velocity", "method": {"name": "r²SCAN", "program": "The DFT code and BoltzTraP2 26.3.1", "known_error": "In our tests on 28 metals, its plasma frequencies missed the measured ones by 13% in the median and were mostly too high, most of all in the magnets Fe and FeSn, at 1.7 and 2.6 times the measured."}, "notes": ["BoltzTraP2 interpolated the bands from 806 irreducible k-points. The sums over the Fermi surface are at 300 K, without spin–orbit coupling. The plasma frequency is Drude's, unscreened. All electrons are taken to have one mean free path λ, which isn't calculated. Correlations that make electrons heavier are left out.", "These are the figures of the magnetic order that is given, and can change much with that order.", "The remaining notes are on the crystal's structure and ground state.", "r²SCAN can give a metal moments that are too large, or that the real one lacks, and can choose the wrong order."], "caution": "The crystal's structure or ground state is in some doubt; see the notes after the results.", "structure": {"cell": {"a": 5.756, "b": 8.804, "c": 4.288}, "sites": [["V", "4c", 0, 0.1321, 0.25], ["V", "8g", 0.2479, 0.3929, 0.25], ["Ga", "4c", 0, 0.6533, 0.25]], "relaxed_in": "r²SCAN", "starting_structure": "a calculated one from the Open Quantum Materials Database"}, "values": {"plasma_frequency_eV": 2.04, "rms_fermi_velocity_1e5_m_per_s": 2.14, "resistivity_times_mean_free_path_1e-16_ohm_m2": 26.5, "lowest_plasma_frequency_eV": 1.96, "highest_plasma_frequency_eV": 2.17, "resistivity_times_mean_free_path_along_best_axis_1e-16_ohm_m2": 23.5, "resistivity_times_mean_free_path_along_worst_axis_1e-16_ohm_m2": 28.9}, "ground_state": {"method": "r²SCAN", "program": "dft", "energy_above_hull_meV_per_atom": 29, "magnetic_order": "antiferromagnetic"}, "notes_on_the_results": {"notes": ["The plasma frequency is 2.17 eV along c, 1.99 along a and 1.96 along b, with a root mean square of 2.04. On their own k-mesh, these sums have 0.47 states per eV and atom at the Fermi level.", "The resistivity times λ is 23.5 × 10⁻¹⁶ Ω m² along c, 27.7 along b and 28.9 along a, with a harmonic mean of 26.5.", "The remaining notes are on the crystal's structure and ground state.", "The crystal lies 29 meV per atom above another structure of this formula, one from our own calculations in space group Fm-3m."]}, "run_times": {"this_property": ["r²SCAN single point with band energies, 5 runs (8 atoms, 768 k-points, spin-polarised): from 24 s (bands at 120 k-points) to 58 s (bands at 806 k-points) on 16 vCPUs (AMD EPYC), summing to 3.2 min.", "BoltzTraP2, band interpolation and Boltzmann transport, 3 runs (8 atoms, 10 bands): from 5 s (120 irreducible k-points) to 8 s (806 irreducible k-points) on 4 vCPUs (AMD EPYC), summing to 19 s.", "Together these used 52 vCPU-minutes."]}}